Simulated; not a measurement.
{"formula": "SrAgBrCl2", "space_group": "P2_1/m", "property": "effective masses", "method": {"name": "r²SCAN+rVV10 without spin–orbit coupling or phonons, as the bare bands' conductivity masses, averaged over each edge's carriers at 300 K", "program": "The DFT code and BoltzTraP2 26.3.1", "known_error": "We have no test on bands as narrow as its holes', whose masses depend strongly on the functional, and whose real carriers often hop as small polarons, while in our tests the electrons' masses of 12 semiconductors were 8% off HSE06's."}, "notes": ["A carrier's mass is the harmonic mean over directions.", "The distance to the next band is the least at one k-point, among the states within 0.1 eV of the edge.", "Values are capped at 50 mₑ. A heavier mass is only rough, and the interpolation's noise can make it far too light.", "Coordinates of k are in the reciprocal axes of the conventional cell.", "The remaining notes are on the crystal's structure and ground state.", "r²SCAN+rVV10 puts Cu's and Ag's filled d levels too high, so such a compound's gap is typically 1 to 2 eV too narrow, and can close."], "structure": {"cell": {"a": 7.666, "b": 4.609, "c": 8.326, "beta": 90.46}, "sites": [["Ag", "2e", 0.1601, 0.25, 0.4571], ["Sr", "2e", 0.7263, 0.25, 0.0854], ["Br", "2e", 0.1304, 0.25, 0.134], ["Cl", "2e", 0.4744, 0.25, 0.8198], ["Cl", "2e", 0.777, 0.25, 0.437]], "relaxed_in": "r²SCAN+rVV10", "starting_structure": "a calculated one from the Alexandria database"}, "values": {"electron_mass_mₑ": 0.48, "electron_masses_by_direction_mₑ": {"along b": 0.35, "at 18° from the normal to the ab plane": 0.53, "at 18° from a": 0.67}, "electron_density_of_states_mass_mₑ": 0.48, "effective_density_of_conduction_states_at_300_K_per_cm3": 8.4e+18, "conduction_bottom_at": "Γ", "distance_to_the_next_conduction_band_eV": 1.11, "hole_mass_mₑ": 4.3, "hole_masses_by_direction_mₑ": {"along b": 1.6, "at 3° from [101]": 15, "at 7° from [10−1]": "over 50"}, "hole_density_of_states_mass_mₑ": 11, "effective_density_of_valence_states_at_300_K_per_cm3": 9.7e+20, "valence_top_at": "near k = (0.5, 0.13, 0)", "distance_to_the_next_valence_band_eV": 0.0}, "ground_state": {"method": "r²SCAN+rVV10", "program": "dft", "energy_above_hull_meV_per_atom": 119, "magnetic_order": "none"}, "notes_on_the_results": {"notes": ["Holes, whose edge lies at a point near k = (0.5, 0.13, 0): 1.64 mₑ along b, 14.7 at 3° from [101] and 83 at 7° from [10−1], with a harmonic mean of 4.35. Their density-of-states mass, with all bands and valleys, is 11.4 mₑ. At the edge's own wavevector, the next band lies 0.15 eV lower. Among the states within 0.1 eV of the edge, that vertical distance falls to zero."]}, "run_times": {"this_property": ["r²SCAN+rVV10 single point with band energies, 6 runs (10 atoms, 36 k-points): from 8 s (bands at 59 k-points) to 15 s (bands at 320 k-points) on 16 vCPUs (Intel Xeon), summing to 64 s.", "r²SCAN+rVV10 single point with band energies (10 atoms, 36 k-points, bands at 1 k-point): 13 s on 4 vCPUs (Intel Xeon).", "BoltzTraP2, band interpolation and Boltzmann transport (10 atoms, 6 bands, 670 irreducible k-points): 31 s on 4 vCPUs (AMD EPYC).", "Together these used 20 vCPU-minutes."]}}